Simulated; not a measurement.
{"formula": "NiReF6", "space_group": "P-1", "property": "band gap", "method": {"name": "HSE06, without phonons or spin–orbit coupling", "program": "dft", "known_error": "In our tests on 44 magnetic insulators of 3d metals, HSE06 missed the measured gap, mostly an edge of absorption, by 0.7 eV on average, and was usually too wide."}, "notes": ["Whether the gap is direct is judged in the zone of the magnetic cell, which is twice as large as the crystal's primitive cell and folds its bands.", "Excitations within a partly filled d shell can absorb light far below this gap.", "Spin–orbit coupling, which is left out, may change this gap.", "An atomic sphere holds only a third to three quarters of a 4d or 5d ion's spin.", "The remaining notes are on the crystal's structure and ground state.", "The crystal's structure is within 0.1 Å of space group C2/m.", "The magnetic orders were compared without spin–orbit coupling, which is strong on Re, and can change which is lowest.", "r²SCAN+U+rVV10 can choose the wrong magnetic order, or give one to a crystal that really has none."], "caution": "The crystal's structure or ground state is in some doubt; see the notes after the results.", "values": {"band_gap_eV": 3.88, "gap_type": "indirect", "least_direct_gap_eV": 4.04, "band_gap_with_spin_orbit_eV": null, "sizes_of_the_largest_moments_within_atomic_spheres_μB": {"Ni": 1.75, "Re": 1.52}}, "structure": {"cell": {"a": 4.715, "b": 4.719, "c": 5.616, "alpha": 95.78, "beta": 96.29, "gamma": 119.88}, "sites": [["Ni", "1a", 0, 0, 0], ["Re", "1b", 0, 0, 0.5], ["F", "2i", 0.0061, 0.3082, 0.2853], ["F", "2i", 0.3087, 0.0065, 0.2875], ["F", "2i", 0.3085, 0.308, 0.7953]], "relaxed_in": "r²SCAN+U+rVV10 (U = 2.4 eV on Ni)", "starting_structure": "a calculated one from the Alexandria database"}, "ground_state": {"method": "r²SCAN+U+rVV10", "program": "dft", "energy_above_hull_meV_per_atom": 200, "band_gap_eV": 2.48, "band_gap_with_spin_orbit_eV": 2.19, "magnetic_order": "antiferromagnetic"}, "notes_on_the_results": {"notes": ["HSE06 with spin–orbit coupling isn't set up here for magnets. The change that the coupling makes in r²SCAN+U+rVV10 would leave a gap of 3.59 eV, but what it does to this partly filled shell there needn't hold in HSE06.", "The remaining notes are on the crystal's structure and ground state.", "The crystal's relaxation began in space group C2/m with 8 atoms in the primitive cell, and didn't keep that symmetry.", "The crystal lies 200 meV per atom above another structure of this formula, one built by analogy with a form of NiTcF₆, in space group R-3."]}, "run_times": {"this_property": ["HSE06 single point with band energies (16 atoms, 36 k-points, bands at 5 k-points, spin-polarised): 46 s on 16 vCPUs (Intel Xeon)."]}}